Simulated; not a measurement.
{"formula": "Pd4Te3Br4", "space_group": "P-1", "property": "one free layer's structure and bands, and the energy to peel it off the crystal", "method": {"name": "r²SCAN+rVV10, with HSE06 for the gap that is marked so", "program": "dft", "known_error": "In our tests its exfoliation energies lay within the wide scatter of measurements for three crystals and 35% under the one measurement for a fourth, the gaps of 11 monolayers were on average a fifth narrower than tunnelling spectra give on a substrate (which itself narrows them), and the ionisation energies of three dichalcogenides were within 0.15 eV of the usual values on a substrate, so that with the narrow gaps their affinities came out 0.4 to 0.6 eV too large, while wide-gap BN's ionisation energy was 1.5 eV too small. Those tests were all without HSE06."}, "notes": ["Here k is in the reciprocal vectors of the layer's cell.", "The layer's other figures leave out spin–orbit coupling.", "The layer was relaxed with about 14 Å of vacuum between its images, keeping its symmetry, and wasn't tested for distortions or unstable vibrations. Its cell is converged to about 0.3% by its stress, with any steps made between relaxations in fixed cells.", "The space group and the ground state are the bulk crystal's, as are the sizes of the errors in the later notes, though their warnings about the method hold for the layer too."], "caution": "Some of these results are doubtful; see the notes after them.", "structure": {"free_layer": {"layer_group_in_its_standard_setting": "p-1", "cell": {"a": 8.49, "b": 9.965, "gamma": 97.69}, "columns": ["element", "x", "y", "height_Å"], "atoms": [["Pd", 0.9152, 0.3645, -1.996], ["Pd", 0.0015, 0.6912, -1.504], ["Pd", 0.2646, 0.4391, -0.561], ["Pd", 0.4295, 0.8213, -0.184], ["Pd", 0.5705, 0.1787, 0.184], ["Pd", 0.7354, 0.5609, 0.561], ["Pd", 0.9985, 0.3088, 1.504], ["Pd", 0.0848, 0.6355, 1.996], ["Te", 0.2858, 0.6548, -1.935], ["Te", 0.636, 0.3948, -1.286], ["Te", 0.8688, 0.1677, -0.402], ["Te", 0.1312, 0.8323, 0.402], ["Te", 0.364, 0.6052, 1.286], ["Te", 0.7142, 0.3452, 1.935], ["Br", 0.9169, 0.5612, -3.617], ["Br", 0.1839, 0.2984, -2.637], ["Br", 0.4567, 0.0268, -1.79], ["Br", 0.7246, 0.7652, -1.011], ["Br", 0.2754, 0.2348, 1.011], ["Br", 0.5433, 0.9732, 1.79], ["Br", 0.8161, 0.7016, 2.637], ["Br", 0.0831, 0.4388, 3.617]], "relaxed_in": "r²SCAN+rVV10"}, "bulk_crystal": {"cell": {"a": 8.488, "b": 8.473, "c": 8.669, "alpha": 73.03, "beta": 82.74, "gamma": 88.79}, "sites": [["Pd", "2i", 0.0151, 0.0804, 0.2014], ["Pd", "2i", 0.059, 0.2884, 0.4969], ["Pd", "2i", 0.2829, 0.9184, 0.5111], ["Pd", "2i", 0.4257, 0.3139, 0.1636], ["Te", "2i", 0.1187, 0.3628, 0.1909], ["Te", "2i", 0.3085, 0.0205, 0.2026], ["Te", "2i", 0.352, 0.218, 0.4783], ["Br", "2i", 0.0452, 0.2108, 0.8046], ["Br", "2i", 0.2291, 0.627, 0.5102], ["Br", "2i", 0.2782, 0.832, 0.823], ["Br", "2i", 0.4734, 0.3926, 0.8495]], "relaxed_in": "r²SCAN+rVV10", "starting_structure": "a calculated one from the Materials Project"}}, "values": {"exfoliation_energy_meV_per_Å2": 20.6, "exfoliation_energy_meV_per_atom": 81, "layer_band_gap_eV": 0.91, "layer_gap_is_direct": false, "layer_least_direct_gap_eV": 1.08, "layer_valence_top_at": "a point near k = (0.37, −0.27)", "layer_conduction_bottom_at": "k = (0, 0.5)", "layer_band_gap_hse06_eV": 1.53, "layer_band_gap_with_spin_orbit_eV": 0.9, "layer_ionisation_energy_eV": 6.25, "layer_electron_affinity_eV": 5.34, "layer_magnetic_order": "none", "layer_thickness_between_outermost_nuclei_Å": 7.23, "layer_strain_when_freed_percent": {"least": -3.9, "greatest": 1.1}, "layer_spacing_in_the_crystal_Å": 6.86, "shortest_contact_between_layers_Å": 3.27}, "ground_state": {"method": "r²SCAN+rVV10", "program": "dft", "energy_above_hull_meV_per_atom": 0, "magnetic_order": "none"}, "notes_on_the_results": {"notes": ["Where the edges lie is less sure than the gap, since other valleys may come close.", "In HSE06, by the DFT code, at the same positions and without spin–orbit coupling, the layer's gap is 1.53 eV, indirect by 0.19 eV. The crystal's gap in HSE06 is 1.34 eV.", "In the DFT code's r²SCAN+rVV10, the layer's gap is 0.90 eV with spin–orbit coupling and 0.91 eV without.", "The shortest contact between the crystal's layers is Pd–Br, which may be partly a chemical bond, unlike those in the van der Waals crystals of our tests.", "The remaining notes are on the crystal's structure and ground state.", "In our tests on compounds of Rh, Ir, Pd, Pt or Au with oxygen or a halogen, so narrow a gap in r²SCAN+rVV10 was typically 45 to 65% narrower than HSE06's, which may itself be too wide."]}, "run_times": {"this_property": ["r²SCAN+rVV10 single point, 13 runs (22 atoms): from 17 s (16 k-points, cell with vacuum) to 30 s (72 k-points) on 16 vCPUs (AMD EPYC), summing to 5.5 min.", "r²SCAN+rVV10 relaxation in a fixed cell, 6 runs (22 atoms, 12 k-points, cell with vacuum): from 33 s to 45 s (both of those: 7 steps) on 16 vCPUs (AMD EPYC), summing to 3.9 min.", "r²SCAN+rVV10 single point with band energies, 6 runs (22 atoms, 16 k-points, cell with vacuum): from 47 s (bands at 15 k-points) to 1.8 min (bands at 60 k-points) on 16 vCPUs (AMD EPYC), summing to 7.3 min.", "HSE06 single point with band energies, 2 runs (22 atoms): 49 s (3×3×3 k-mesh, bands at 5 k-points) and 1.8 min (4 k-points, bands at 8 k-points, cell with vacuum) on 32 vCPUs (AMD EPYC).", "r²SCAN+rVV10+SOC single point with band energies (22 atoms, 9 k-points, bands at 14 k-points, cell with vacuum): 1.7 min on 16 vCPUs (AMD EPYC).", "Together these used 6.3 vCPU-hours."]}}